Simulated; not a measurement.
{"film": "amorphous InGaZnO₄ of low density (4.75 g/cm³)", "defect": "one added H", "method": "Plane-wave PAW DFT in VASP 6.6.1, with the potentials In_d, Ga_d_GW, Zn, O and H, at 450 eV, in a periodic amorphous cell of about 72 metal atoms, made self-consistent at the one k-point (¼, ¼, ¼). Each run begins with a rough one in PBEsol, which in a charged cell gives a BRMIX warning, as it starts from neutral atoms. Every run is a single point at a structure that r²SCAN relaxed in our DFT code, in a cell that a learned potential had quenched. A defect's structure is a minimum from a search about one site. It needn't be the lowest there, nor its charge the stable one. The cell has one defect for about 100 O, and a uniform background cancels any charge. Its O are matched to the perfect film's by the least movement, which also names any vacant site, and a distance from the defect is from the nearest of that site and its H. r²SCAN and LAK are meta-GGAs, and HSE06 is a screened hybrid. A shift is a core electron's binding energy, as XPS sees it, less its element's mean in the perfect cell. An initial-state shift has no hole, and is that of the depth of r²SCAN's 1s level, for the metals too. A shift with the hole comes from the cost in total energy of taking an electron from one atom's O 1s, In 3d, Ga 2p or Zn 2p shell and out of the cell, while the valence electrons relax, without spin, and the atoms and the other core electrons are held. That cost less the 1s level's depth is set against its mean over eight O, or two atoms of that metal, drawn at random from the perfect cell, and the difference is added to the initial-state shift. A defect's cell is aligned with the perfect one on the levels of the half of the atoms that lie furthest from the defect. The atoms described are any hydroxyl's O, the nearest metal to any H on metal and, where electrons are trapped, the nearby metal or pair of metals whose spheres gain most s electrons in r²SCAN. Beside an H, those must also match the metals that hold the electrons in our DFT code. If that leaves no O or no metal, the most changed one is added, which is that within 4 Å whose 1s level the defect moves most, up or down. In, Ga and Zn count as bonded to O within 2.65, 2.35 and 2.5 Å, and to H within 2.45, 2.2 and 2.25, and H to O within 1.3.", "film's_making": "The film is modelled by 8 cubic, periodic and stoichiometric cells of 168 atoms, with no surface and no hydrogen of their own. A learned potential cooled each from a melt, at 10 K/ps from 1,900 to 700 K, in a swollen box that it then released, which left it less dense, with wider voids. r²SCAN relaxed the cells to zero pressure, though a cube keeps a shear stress of about 1 GPa, and aged them: it put a vacancy (neutral, and +2) or a proton at each O, or a hydride beside each metal atom, relaxed, undid that and relaxed again, and kept any form that was over 0.04 eV lower with no O–O or metal–metal bond. A wider search can still find lower ones. A sputtered or ALD film isn't made so, and its structure may differ.", "known_errors": "An initial-state shift can have the wrong sign beside a defect: in our first 450 or so defects, r²SCAN's hole added 0.4 to 1.0 eV at a hydroxyl, and took 0.3 to 1.0 eV from a metal with trapped electrons, 0.2 ± 0.1 from a hydride's metal and 0.1 ± 0.2 from an O beside a vacancy. Beside a charged defect that was alone, with no free carriers, the shifts would be roughly 0.2 eV higher for each positive charge and lower for each negative one, which can be 100% of them, and that isn't added. The few drawn atoms leave the zero of the shifts with a hole unsure by about 0.04 eV, or 8% of a shift of 0.5 eV. In five defects' cells, a cutoff of 600 eV or four k-points moved r²SCAN's shifts by at most 0.01 eV, or 2% of their mean size. Between gases, such shifts were within about 5% of those of PySCF with all electrons, though each metal had only two or three gases. No larger cell was tried, and no second code has repeated a film.", "lab_check": "Against hydroxyls' measured O 1s shifts in eight crystalline hydroxides and oxyhydroxides, r²SCAN's were 14% (0.16 eV) off on average, mostly too small, which passes our bar of 25%. LAK's and HSE06's were 12% off. In amorphous InGaZnO₄, ZnGa₂O₄ and ZnAl₂O₄, seven separations of O 1s from a metal's line, less the same in that metal's own oxide, were 92% (0.23 eV) off in r²SCAN, which misses that bar, though the sources themselves scatter by 0.1 to 0.3 eV. The shifts of metal–metal bonds in GaSe and InSe had the right sign and were 33% too small, but are too few for a test. No shift at a vacancy or a hydride was checked.", "series": "XPS shifts: added H atoms in amorphous InGaZnO₄ of low density (4.75 g/cm³)", "cell": {"name": "cell 2, site 110", "atoms_with_no_defect": "In24 Ga24 Zn24 O96", "side_Å": 13.91, "film's_density_g/cm³": 4.75}, "charge": "−1", "hydrogen_is": "H on metal", "atoms_within_4_Å_of_the_defect_or_described_below,_by_their_numbers_in_this_cell,_xyz_in_Å": "H 168: 0.00 0.00 0.00; In 14: 0.03 1.50 -1.16; In 3: -0.31 -1.88 -0.18; O 110: 1.53 2.16 0.35; O 124: -2.18 -1.37 -0.97; O 111: 1.14 -2.05 -1.76; O 156: -1.26 0.67 -2.63; O 162: 1.75 0.92 -2.30; O 72: 1.87 -0.03 2.45; O 101: 1.33 -2.60 1.03; Ga 43: 2.38 -0.74 -1.95; Ga 40: 1.57 1.75 2.15; O 86: -1.07 3.01 -0.12; O 126: -1.53 -2.40 1.62; Zn 70: 2.74 -1.32 1.27; O 108: 3.43 -0.40 -0.42; Ga 30: -2.93 -0.09 -2.07; Zn 48: -3.17 -1.87 0.55; O 144: -2.63 1.68 2.08; In 15: 3.58 1.72 0.04", "about_this_form": ["This form came from a search for H on metal, which usually isn't the lowest at this charge: in r²SCAN a hydroxyl beside a metal–metal bond is often lower.", "The film doesn't go back once this defect is undone, so its changes include a lasting rearrangement."], "atoms": [{"line": "O 1s of atom 124", "is": "the most changed O within 4 Å", "neighbours_(and_how_many_O_each_metal_has)": "Ga at 1.84 Å (5 O), Zn at 1.88 Å (4 O), In at 2.09 Å (5 O)", "from_the_defect_Å": 2.75, "in_the_perfect_film": "Zn at 1.90 Å (4 O), Ga at 2.02 Å (4 O), In at 2.13 Å (5 O), In at 2.30 Å (6 O)", "moved_from_there_Å": 1.4, "initial-state_shift_in_r²SCAN_eV": -0.8, "of_which_the_change_from_the_perfect_film_eV": -1.41, "shift_with_the_hole_eV": {"r²SCAN": -0.77, "LAK": -0.79, "HSE06": -0.81}}, {"line": "In 3d of atom 14", "is": "the nearest metal to an H on metal", "neighbours": "O at 2.13, 2.14, 2.14, 2.23 and 2.29 Å; H at 1.90 Å; nearest metal Zn at 2.99 Å", "from_the_defect_Å": 1.9, "in_the_perfect_film": "O at 2.11, 2.13, 2.13, 2.14, 2.28 and 2.30 Å; nearest metal Zn at 3.05 Å", "moved_from_there_Å": 0.15, "initial-state_shift_in_r²SCAN_eV": -0.16, "of_which_the_change_from_the_perfect_film_eV": -0.12, "shift_with_the_hole_eV": {"r²SCAN": -0.28, "LAK": -0.3, "HSE06": -0.28}}], "other_atoms_within_4_Å": {"columns": "the atom (and its neighbours), its distance from the defect in Å, its initial-state shift in r²SCAN, and the change in that from the perfect film, in eV", "rows": ["In 3 (5 O and 1 H, was 5 O) 1.92 -0.39 -0.41", "O 110 (In2Ga) 2.67 -0.21 -0.02", "O 111 (In2Ga) 2.93 -0.38 -0.25", "O 156 (InGa2) 2.99 -0.33 -0.14", "O 162 (In2Ga) 3.03 -0.27 -0.10", "O 72 (InGaZn) 3.08 -0.21 0.02", "O 101 (InZn3) 3.09 -0.37 -0.18", "Ga 43 (4 O) 3.17 -0.17 -0.07", "Ga 40 (4 O) 3.19 -0.03 0.04", "O 86 (InGaZn) 3.20 -0.22 -0.20", "O 126 (In2Zn2) 3.27 -0.61 -0.35", "Zn 70 (4 O) 3.30 -0.21 0.02", "O 108 (In2GaZn) 3.48 0.43 0.05", "Ga 30 (5 O, was 4 O) 3.59 -0.46 -0.51", "Zn 48 (4 O) 3.72 -0.09 -0.53", "O 144 (Ga3, was Ga3Zn) 3.75 0.52 -0.74", "In 15 (5 O) 3.97 0.39 0.04"]}, "initial-state_shifts_in_r²SCAN_of_the_cell's_96_O": {"mean_change_from_the_perfect_film_of_the_11_within_4_Å_eV": -0.3, "greatest_eV": {"here": 1.08, "at_the_same_sites_in_the_perfect_film": 1.26}, "number_over_+0.8_eV": {"here": 1, "at_the_same_sites_in_the_perfect_film": 3}}, "rough_addition_to_the_shifts_beside_the_defect_if_it_were_alone,_with_no_background_or_free_carriers,_as_a_point_charge_in_the_film's_calculated_static_permittivity_eV": -0.31, "mean_seconds_for_one_hole_on_16_vCPUs,_with_the_last_two_starting_from_r²SCAN's_orbitals": {"the start in PBEsol": 230, "r²SCAN": 392, "LAK": 390, "HSE06": 2264}, "run_times": ["r²SCAN ground state, with core levels and field gradients, in VASP, 2 runs (168 to 169 atoms): 542 to 727 s each on 16 vCPUs (Intel Xeon).", "single points with a core hole in r²SCAN, then LAK, then HSE06, in VASP, 2 runs (169 atoms): 3,253 to 3,300 s each on 16 vCPUs (Intel Xeon).", "LAK ground state, with core levels and field gradients, in VASP (169 atoms): 1,618 s on 16 vCPUs (AMD EPYC).", "HSE06 ground state, with core levels and field gradients, in VASP (169 atoms): 4,192 s on 16 vCPUs (AMD EPYC)."]}